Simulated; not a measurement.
{"formula": "Zr3Fe2Si3", "space_group": "Cmcm", "property": "surface energy and work function", "of": {"face": "(0 1 0)", "termination": "2 Zr, with 2 Si at 0.33 Å beneath it as cut"}, "method": {"name": "r²SCAN on a slab", "program": "dft", "known_error": "In our r²SCAN tests on four faces of Fe and Ni, work functions were 0.25 to 1.0 eV too low, and Fe's mean surface energy matched measurement; other magnets' are untested."}, "notes": ["Those differ slightly, which adds to the error of any difference between the runs, and can by itself fail a check.", "The slab was started in the crystal's magnetic order, and no other was tried at the face.", "The surface stress is rough: in our test on one face of a metal, it went from 0.8 to 1.9 N/m with the mesh and the thickness.", "The moments are sizes, for each element's outermost atoms, however deep those lie. Each is within a sphere whose radius is about 0.4 of its atom's shortest bond, so a change in that bond at the face changes the value by that alone.", "The cut breaks 19.8 Zr–Si (2.86 to 3.04 Å), 19.8 Zr–Zr (3.36 to 3.43 Å), 7.9 Zr–Fe (3.08 Å) and 4.0 Si–Si (2.49 Å) bonds per nm², for the two new faces together.", "The slab is bare and stoichiometric. A learned potential (PET-OMat) chose its cut and starting positions, from which r²SCAN relaxed it. A reconstruction may have been missed, and no other thickness was tried.", "The remaining notes are on the crystal's structure and ground state.", "r²SCAN puts the magnetic metals Cr, Fe and Co too low in energy beside many of their compounds, so one that has been made can seem unstable, most of all where that element is among its competing phases.", "r²SCAN can give a metal moments that are too large, or that the real one lacks, and can choose the wrong order."], "caution": "The crystal's structure or ground state is in some doubt; see the notes after the results.", "structure": {"cell": {"a": 3.831, "b": 10.148, "c": 13.158}, "sites": [["Zr", "4c", 0, 0.1327, 0.25], ["Zr", "8f", 0, 0.4227, 0.1157], ["Fe", "8f", 0, 0.2766, 0.5836], ["Si", "4c", 0, 0.8335, 0.25], ["Si", "8f", 0, 0.1099, 0.042]], "relaxed_in": "r²SCAN", "starting_structure": "a calculated one from the Materials Project", "slab": {"atoms": 96, "thickness_A": 15.2, "surface_cell": {"a": 7.66, "b": 13.16, "gamma": 90.0}}}, "values": {"surface_energy_J_per_m2": 1.74, "work_function_eV": 3.5, "tensile_surface_stress_averaged_over_directions_N_per_m": 1.0, "outer_atoms_move_out_from_slab_middle_A": {"Zr": -0.21}, "moment_within_spheres_of_topmost_atoms_μB": {"Fe": 2.02}, "their_moment_within_spheres_in_the_crystal_μB": {"Fe": 2.05}}, "ground_state": {"method": "r²SCAN", "program": "dft", "energy_above_hull_meV_per_atom": 27, "magnetic_order": "antiferromagnetic", "kind_of_order_is_decided_in_this_method": false}, "notes_on_the_results": {"notes": ["The remaining notes are on the crystal's structure and ground state.", "The magnetic order is undecided, since the lowest states are too close to rank with confidence.", "In its magnetic order, a distortion shifts atoms by up to 0.02 Å, which is averaged out in the structure that is given."]}, "run_times": {"this_property": ["The learned potential PET-OMat, first guess at the structure, which DFT may not use (32 atoms): 10 s on 4 vCPUs (AMD EPYC).", "The learned potential PET-OMat, screening and relaxations of candidate slabs, 4 runs: from 60 s (at most 96 atoms, 1 face) to 1.8 min (at most 96 atoms, 8 faces) on 16 vCPUs, summing to 5.4 min.", "r²SCAN relaxation in a fixed cell, 4 runs (spin-polarised, cell with vacuum, 6 steps): from 2.9 min (32 atoms, 35 k-points) to 7.4 min (96 atoms, 15 k-points) on 16 vCPUs (AMD EPYC), summing to 18 min.", "r²SCAN single point, 6 runs (spin-polarised): from 2.0 min (32 atoms, 400 k-points) to 8.9 min (96 atoms, 32 k-points, cell with vacuum) on 16 vCPUs (AMD EPYC), summing to 29 min.", "r²SCAN single point (32 atoms, 80 k-points, spin-polarised, cell with vacuum): 14 min on 16 vCPUs (AMD EPYC).", "Together these used 18 vCPU-hours.", "These runs were for 4 cuts of its faces together."]}}